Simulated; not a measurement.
{"formula": "CrS2", "space_group": "Fd-3m", "property": "optical response and colour of a metal", "method": {"name": "r²SCAN", "program": "dft", "known_error": "In our tests on 21 metals, its reflectance near 633 nm missed the measured one by 4 percentage points in the median, but by 19 to 28 in copper, TiN and AuAl₂, and in an earlier test by 38 in VN."}, "notes": ["The spectrum is that of independent particles, without local fields or spin–orbit coupling. The free electrons' damping isn't calculated, but taken as 0.1 eV. The transitions between bands are smeared by 0.1 eV, and their lifetimes, which would smooth peaks and dips, are left out.", "A reflectance is a flat surface's at normal incidence, and the colour is that of its mirror reflection in daylight. They and ε are means over polarisations. The film is free-standing and has that mean ε, and the sunlight is AM1.5G. The sphere is far smaller than the wavelength, and a value for a range is a mean over photon energy. The dip is the lowest clear local minimum from 390 to 750 nm, and its place is only rough.", "These are the figures of the magnetic order that is given, and can change much with that order. The plasma energy and colour can be far off if the moments are false.", "The lowest plasmon is taken as the first energy at which ε₁ rises through zero with an ε₂ under 2, or under 5 if that zero is sharp. The strongest peak of energy loss can lie far higher. Over 8 eV ε₁ often grazes zero, so the plasmon can be many eV wide, and another zero could have counted. Its energy hasn't been tested against measurement.", "The remaining notes are on the crystal's structure and ground state.", "Without a U, r²SCAN can turn an insulating sulfide or selenide with moments into a metal, as r²SCAN did GaV₄S₈ in our tests, though most such metals had no gap in HSE06 either.", "r²SCAN can give a metal moments that are too large, or that the real one lacks, and can choose the wrong order."], "caution": "The crystal's structure or ground state is in some doubt; see the notes after the results.", "values": {"unscreened_plasma_energy_of_free_electrons_eV": 2.3, "lowest_plasmon_eV": 21.43, "interband_onset_eV": null, "reflectance_percent": {"450 nm": 36, "550 nm": 25, "633 nm": 23, "650 nm": 23}, "permittivity_at_633_nm": {"ε1": 4.9, "ε2": 4.6}, "dip_in_reflectance": {"wavelength_nm": 660, "reflectance_percent": 23}, "interband_ε2": {"0.5 eV": 56, "0.75 eV": 26, "1 eV": 9.5, "1.25 eV": 6.3, "1.5 eV": 5.1, "2 eV": 4.5, "3 eV": 12, "5 eV": 8.3}, "colour_CIELAB": {"L*": 58, "a*": 2, "b*": -14, "C*": 15}, "sunlight_absorbed_by_an_opaque_piece_percent": 61, "daylight_through_a_10_nm_film_percent": 58, "absorption_of_a_small_sphere_in_water_um2_per_um3": {"400 to 700 nm": 12, "700 to 1350 nm": 15}, "mean_interband_ε2_from_800_to_2500_nm": 17}, "structure": {"origin_choice": 2, "cell": {"a": 9.56}, "sites": [["Cr", "16c", 0, 0, 0], ["S", "32e", 0.2466, 0.2466, 0.2466]], "relaxed_in": "r²SCAN", "starting_structure": "a calculated one from the Materials Project"}, "ground_state": {"method": "r²SCAN", "program": "dft", "energy_above_hull_meV_per_atom": 155, "magnetic_order": "ferromagnetic"}, "notes_on_the_results": {"notes": ["The mean ε₁ first rises through zero at 1.40 eV, but with an ε₂ of 5.7 that is too damped to count as a plasmon. The lowest zero that is sharp, or has little loss, is the plasmon at 21.43 eV.", "Up to 8 eV, the mean ε₂ of the transitions between bands has local peaks of 12 at 3.0 eV and 11 at 4.7 eV. It is already over 1 at 0.3 eV, the lowest energy that is looked at, so no onset is given. A clear window, in which it stays under 1 just above the plasmon, is looked for only where the plasmon lies under 5 eV.", "Between 0.5 and 5 eV, a small sphere of it in water absorbs with its most prominent peak at 1.30 eV, where its cross-section for each volume is 20 μm² per μm³ and ε is −1.4 + 6.3i. By 5 eV that cross-section has risen further, to 59. The sphere's plasmon needs ε₁ near −3.5 and a small ε₂.", "The remaining notes are on the crystal's structure and ground state.", "The crystal's relaxation began in space group R-3m with 12 atoms in the primitive cell, and ended within 0.03 Å of the higher symmetry of space group Fd-3m.", "The search of magnetic orders also led to another form, with space group F-43m and 18.20 Å³ per atom, which is 8 meV per atom lower.", "Another structure of this formula, one from the Materials Project in space group P-3m1, lies 24 meV per atom below the crystal."]}, "run_times": {"this_property": ["r²SCAN single point with independent-particle optics (12 atoms, 432 k-points, 142 bands, k·p interpolation between the k-points, spin-polarised): 2.7 min on 4 vCPUs (Intel Xeon)."]}}